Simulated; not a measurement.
{"material": "amorphous Al₂Ti₂O₇ on Ge", "family": "amorphous insulators on silicon, germanium and other cubic channels", "design": {"channel": "Ge", "host": "Ti", "guest": "Al", "share": 0.5, "nitrogen": 0}, "what": "one periodic stack of amorphous Al₂Ti₂O₇ and Ge(001), with two interfaces", "formula": "Al24Ti24Ge88O100", "method": "A stack is periodic, with two abrupt interfaces on Ge(001), and has no native oxide, interlayer, hydrogen or fixed charge. The insulator has just enough extra anions to take the electrons of the faces' cut bonds. The insulator was melted and quenched between the faces by the learned potential PET-MAD, with every mass set to 25 u, under restraints that keep the channel whole, its back bonds free of anions, the anions apart and the film unpolarised. Then r²SCAN relaxed it for up to about eight steps at one k-point, with the channel's inner planes held, and lined up the two sides by the potentials at their atoms. The insulator's edges are medians over 6 cells of the glass alone, which PET-MAD quenched and r²SCAN relaxed. They are from PBE0 with 1/ε∞ of exact exchange, in one snapshot of PET-MAD's zero-point and 300 K vibrations. The channel's edges are HSE06's at r²SCAN's lattice, with the valence edge raised as spin–orbit coupling raises r²SCAN's. The code is our DFT code, but for the channel's lattice and spin–orbit shift and the glass's ε∞, which are VASP's.", "check_against_measurements": {"summary": "This method failed its check, against internal photoemission from one group on 12 channels and photoemission from seven groups on silicon. Between channels, a change in the insulator's conduction edge over the channel's valence edge was 0.68 eV off (root mean square), where 0.5 was allowed and predicting no change gives 0.70. A change of insulator was 0.69 eV off for electrons, against 0.64, and 0.87 for holes, against 0.92. Without silica, both were about twice as far off as predicting no change. Against internal photoemission, the conduction edges of insulators other than silica lay 0.5 eV too low on silicon, on average, and 0.5 eV too high on germanium. Barriers for holes were 0.7 eV too high on average, and Al₂O₃'s and HfO₂'s on silicon 0.9 to 2.3 eV too high. Nine of the alloy channels weren't compared, SiGe among them. The channel's gap, which the barrier for electrons subtracts, is unchecked, as are the density, the permittivity and the bonds.", "properties": {}}, "caveats": ["The potential feels no long-range field, and it sets where the ions near the interface end up, and so the interface's dipole. Melting eight pairs again in r²SCAN moved their mean barriers by up to 0.7 eV, and the standard errors leave that out.", "A stack has a gap if r²SCAN gives it over 0.3 eV at its one k-point. The others are averaged in, and the mean is unsound if they are the majority.", "By our own rule, a cell is partly crystallised if its cations' strongest Bragg peak is over half a perfect crystal's. Glassy ones have 0.15 to 0.4 of it, and some lie between.", "The hybrid's gaps of these glasses can miss those of real films by about 2 eV either way. Silica's is 9.9 eV against a measured 8.9 (Afanas'ev and Stesmans, 2000)."], "against_photoemission": "This very pair wasn't compared. In the check's Al₂O₃ on Ge, the insulator's conduction edge over the channel's valence edge is 0.58 eV above one group's measured value, and the barrier for holes is 0.48 eV above what follows from that group's gap of the insulator. This design may miss by another amount.", "this_stack": {"electron_barrier_ev": 1.457, "hole_barrier_ev": 3.495, "r2scan_gap_at_one_k_point_ev": 0.856}, "mean_of_all_stacks": {"electron_barrier_ev": 1.716, "hole_barrier_ev": 3.236, "percent_with_a_gap": 100.0}, "partly_crystallised": false, "strongest_bragg_peak_of_the_cations": 0.223, "mean_atom_of_the_channel_faces": {"bonds_to_insulator_anions": 2.062, "bonds_to_insulator_cations": 0.062, "bonds_along_the_face": 0.0, "share_with_under_four_bonds": 0.0}, "largest_force_left_ev_angstrom": 0.105, "quench_ps": 14.4, "structure_from_learned_potential": {"lattice_angstrom": [[11.361, 0.0, 0.0], [0.0, 11.361, 0.0], [0.0, 0.0, 30.307]], "sites_fractional": [["Ge", 0.9751, 0.9828, 0.474], ["Ge", 0.2754, 0.2643, 0.4623], ["Ge", 0.9885, 0.4719, 0.4631], ["Ge", 0.2726, 0.7722, 0.4745], ["Ge", 0.4802, 0.9818, 0.4651], ["Ge", 0.766, 0.2645, 0.4696], ["Ge", 0.4845, 0.4758, 0.4669], ["Ge", 0.7716, 0.7648, 0.4688], ["Ge", 0.1292, 0.3688, 0.4181], ["Ge", 0.3768, 0.1207, 0.4175], ["Ge", 0.1241, 0.8749, 0.4271], ["Ge", 0.3733, 0.6253, 0.4251], ["Ge", 0.6274, 0.3734, 0.4209], ["Ge", 0.8731, 0.1213, 0.4238], ["Ge", 0.626, 0.8688, 0.4228], ["Ge", 0.8794, 0.6237, 0.4222], ["Ge", 0.9987, 0.2448, 0.3753], ["Ge", 0.2446, 0.9971, 0.3757], ["Ge", 0.0034, 0.7507, 0.3767], ["Ge", 0.2503, 0.5031, 0.3755], ["Ge", 0.5034, 0.2485, 0.3742], ["Ge", 0.7473, 0.9981, 0.3763], ["Ge", 0.4991, 0.7471, 0.3764], ["Ge", 0.751, 0.5026, 0.3755], ["Ge", 0.125, 0.125, 0.328], ["Ge", 0.375, 0.375, 0.328], ["Ge", 0.125, 0.625, 0.328], ["Ge", 0.375, 0.875, 0.328], ["Ge", 0.625, 0.125, 0.328], ["Ge", 0.875, 0.375, 0.328], ["Ge", 0.625, 0.625, 0.328], ["Ge", 0.875, 0.875, 0.328], ["Ge", 0.0, 0.0, 0.2811], ["Ge", 0.25, 0.25, 0.2811], ["Ge", 0.0, 0.5, 0.2811], ["Ge", 0.25, 0.75, 0.2811], ["Ge", 0.5, 0.0, 0.2811], ["Ge", 0.75, 0.25, 0.2811], ["Ge", 0.5, 0.5, 0.2811], ["Ge", 0.75, 0.75, 0.2811], ["Ge", 0.125, 0.375, 0.2343], ["Ge", 0.375, 0.125, 0.2343], ["Ge", 0.125, 0.875, 0.2343], ["Ge", 0.375, 0.625, 0.2343], ["Ge", 0.625, 0.375, 0.2343], ["Ge", 0.875, 0.125, 0.2343], ["Ge", 0.625, 0.875, 0.2343], ["Ge", 0.875, 0.625, 0.2343], ["Ge", 0.0, 0.25, 0.1874], ["Ge", 0.25, 0.0, 0.1874], ["Ge", 0.0, 0.75, 0.1874], ["Ge", 0.25, 0.5, 0.1874], ["Ge", 0.5, 0.25, 0.1874], ["Ge", 0.75, 0.0, 0.1874], ["Ge", 0.5, 0.75, 0.1874], ["Ge", 0.75, 0.5, 0.1874], ["Ge", 0.125, 0.125, 0.1406], ["Ge", 0.375, 0.375, 0.1406], ["Ge", 0.125, 0.625, 0.1406], ["Ge", 0.375, 0.875, 0.1406], ["Ge", 0.625, 0.125, 0.1406], ["Ge", 0.875, 0.375, 0.1406], ["Ge", 0.625, 0.625, 0.1406], ["Ge", 0.875, 0.875, 0.1406], ["Ge", 0.0103, 0.9924, 0.0936], ["Ge", 0.252, 0.2495, 0.095], ["Ge", 0.0026, 0.4998, 0.0921], ["Ge", 0.2536, 0.748, 0.0918], ["Ge", 0.5068, 0.9998, 0.092], ["Ge", 0.7517, 0.2499, 0.0907], ["Ge", 0.5071, 0.4939, 0.0936], ["Ge", 0.7571, 0.7467, 0.0912], ["Ge", 0.1363, 0.3789, 0.0484], ["Ge", 0.3775, 0.1284, 0.0481], ["Ge", 0.1359, 0.8736, 0.0417], ["Ge", 0.3892, 0.6244, 0.0491], ["Ge", 0.6239, 0.3741, 0.0412], ["Ge", 0.8971, 0.1292, 0.0499], ["Ge", 0.6419, 0.8819, 0.0449], ["Ge", 0.8876, 0.6253, 0.0419], ["Ge", 0.0479, 0.2257, 0.0029], ["Ge", 0.2644, 0.0064, 0.9974], ["Ge", 0.991, 0.7748, 0.9919], ["Ge", 0.2676, 0.5003, 0.0032], ["Ge", 0.4578, 0.2789, 0.9966], ["Ge", 0.7927, 0.9965, 0.002], ["Ge", 0.5006, 0.7645, 0.0036], ["Ge", 0.745, 0.512, 0.9968], ["O", 0.7764, 0.131, 0.6738], ["O", 0.764, 0.0931, 0.9571], ["O", 0.9866, 0.0836, 0.7299], ["Al", 0.2845, 0.5057, 0.6002], ["Ti", 0.6248, 0.9582, 0.7672], ["O", 0.8043, 0.8474, 0.5971], ["O", 0.1077, 0.8565, 0.5923], ["O", 0.5858, 0.7643, 0.8639], ["O", 0.2169, 0.7289, 0.5276], ["O", 0.0925, 0.2367, 0.7988], ["Al", 0.8326, 0.1488, 0.7423], ["O", 0.1398, 0.5936, 0.5955], ["Ti", 0.7279, 0.506, 0.7646], ["O", 0.1707, 0.9399, 0.7447], ["Ti", 0.7177, 0.3059, 0.6823], ["O", 0.6443, 0.556, 0.8819], ["Al", 0.5016, 0.934, 0.6264], ["O", 0.1379, 0.6244, 0.7164], ["O", 0.765, 0.7915, 0.9047], ["O", 0.9931, 0.2801, 0.9528], ["O", 0.4077, 0.9602, 0.6743], ["O", 0.8554, 0.8872, 0.4891], ["O", 0.875, 0.1776, 0.8008], ["O", 0.6026, 0.0321, 0.5981], ["O", 0.6797, 0.6329, 0.9713], ["Ti", 0.1496, 0.1023, 0.767], ["O", 0.7159, 0.6982, 0.5155], ["O", 0.4409, 0.3105, 0.77], ["Ti", 0.9597, 0.8727, 0.5697], ["O", 0.5425, 0.0641, 0.5083], ["O", 0.4259, 0.1195, 0.8679], ["O", 0.3094, 0.0093, 0.9388], ["O", 0.1803, 0.7402, 0.8038], ["O", 0.3341, 0.2376, 0.6451], ["O", 0.6805, 0.2269, 0.7435], ["Ti", 0.0557, 0.8299, 0.7988], ["O", 0.5469, 0.2617, 0.678], ["Al", 0.6422, 0.6914, 0.918], ["O", 0.2602, 0.531, 0.658], ["O", 0.4402, 0.2148, 0.572], ["O", 0.2795, 0.4035, 0.8268], ["O", 0.3458, 0.5141, 0.7423], ["O", 0.3605, 0.3912, 0.9766], ["O", 0.4821, 0.6511, 0.6817], ["O", 0.7746, 0.4201, 0.9506], ["O", 0.0528, 0.2179, 0.6444], ["Ti", 0.0293, 0.5257, 0.7369], ["O", 0.5856, 0.8153, 0.7457], ["Al", 0.2246, 0.2554, 0.8307], ["O", 0.6389, 0.2783, 0.6019], ["O", 0.0395, 0.4512, 0.6802], ["O", 0.8924, 0.8927, 0.9797], ["Ti", 0.027, 0.9505, 0.7051], ["Al", 0.9214, 0.056, 0.8356], ["O", 0.7697, 0.0069, 0.756], ["Al", 0.2818, 0.235, 0.5622], ["O", 0.7088, 0.6522, 0.7904], ["O", 0.6611, 0.2016, 0.8892], ["O", 0.9825, 0.8116, 0.7413], ["Ti", 0.412, 0.461, 0.7909], ["Al", 0.5911, 0.78, 0.6898], ["O", 0.3338, 0.769, 0.7369], ["Al", 0.0618, 0.2509, 0.9033], ["O", 0.8462, 0.3195, 0.8731], ["Al", 0.0885, 0.6384, 0.543], ["Al", 0.6768, 0.5655, 0.5389], ["O", 0.8841, 0.9013, 0.678], ["O", 0.1556, 0.9847, 0.6662], ["O", 0.9571, 0.788, 0.8419], ["Ti", 0.9408, 0.3219, 0.8196], ["O", 0.4221, 0.6341, 0.8123], ["Al", 0.1436, 0.4854, 0.8413], ["Ti", 0.7733, 0.9938, 0.646], ["O", 0.3722, 0.8964, 0.8178], ["O", 0.0614, 0.3671, 0.8646], ["O", 0.9359, 0.2556, 0.5648], ["O", 0.512, 0.7493, 0.9446], ["O", 0.3702, 0.9004, 0.5916], ["Al", 0.5467, 0.1143, 0.9054], ["O", 0.0271, 0.7439, 0.9345], ["Ti", 0.7837, 0.4627, 0.8933], ["Al", 0.1064, 0.585, 0.6544], ["O", 0.8893, 0.3574, 0.4782], ["O", 0.2578, 0.7657, 0.6569], ["O", 0.6905, 0.4471, 0.7083], ["Ti", 0.2053, 0.1557, 0.6561], ["Ti", 0.5862, 0.6365, 0.8282], ["O", 0.3953, 0.8811, 0.9925], ["O", 0.8838, 0.5779, 0.8899], ["Al", 0.668, 0.9036, 0.8745], ["O", 0.5468, 0.515, 0.5168], ["O", 0.9734, 0.1388, 0.8813], ["Ti", 0.7883, 0.3246, 0.5765], ["O", 0.8329, 0.3543, 0.6375], ["Al", 0.4765, 0.2945, 0.625], ["O", 0.0571, 0.4698, 0.7917], ["Al", 0.961, 0.3213, 0.6692], ["Ti", 0.5832, 0.1476, 0.5571], ["Ti", 0.4988, 0.6053, 0.6214], ["O", 0.5793, 0.4774, 0.796], ["O", 0.1924, 0.5912, 0.9677], ["O", 0.5568, 0.784, 0.6242], ["O", 0.2892, 0.7866, 0.9135], ["O", 0.2328, 0.1918, 0.5094], ["Ti", 0.261, 0.7939, 0.5927], ["O", 0.3838, 0.3647, 0.4818], ["O", 0.7309, 0.7129, 0.6732], ["Al", 0.9086, 0.7322, 0.8924], ["O", 0.9687, 0.7341, 0.5424], ["Al", 0.3269, 0.1443, 0.9132], ["O", 0.2574, 0.3813, 0.5719], ["O", 0.4562, 0.1985, 0.944], ["O", 0.2834, 0.1278, 0.804], ["O", 0.1602, 0.1317, 0.9811], ["Al", 0.7079, 0.7413, 0.6144], ["O", 0.9175, 0.0328, 0.6071], ["O", 0.3812, 0.8779, 0.4894], ["O", 0.652, 0.6056, 0.5948], ["O", 0.3681, 0.6442, 0.5896], ["O", 0.6031, 0.971, 0.8257], ["O", 0.7178, 0.2268, 0.525], ["O", 0.7978, 0.0125, 0.8693], ["O", 0.4917, 0.068, 0.7617], ["Al", 0.4061, 0.8714, 0.931], ["O", 0.0095, 0.0101, 0.5309], ["O", 0.638, 0.9307, 0.6715], ["O", 0.1569, 0.5981, 0.8752], ["O", 0.8277, 0.4229, 0.798], ["O", 0.1874, 0.131, 0.5901], ["O", 0.0448, 0.9936, 0.8107], ["Al", 0.4159, 0.0383, 0.8165], ["O", 0.4584, 0.4511, 0.6197], ["O", 0.0681, 0.5239, 0.5073], ["Al", 0.3324, 0.7632, 0.7981], ["Ti", 0.805, 0.1564, 0.9041], ["O", 0.5541, 0.961, 0.9136], ["Ti", 0.3206, 0.6293, 0.7025], ["O", 0.9775, 0.6792, 0.6563], ["O", 0.2119, 0.2191, 0.8889], ["Ti", 0.8841, 0.7305, 0.6973], ["Ti", 0.0205, 0.1349, 0.5836], ["O", 0.2085, 0.1684, 0.718], ["O", 0.8787, 0.2903, 0.7168], ["Ti", 0.2808, 0.8911, 0.6959], ["Al", 0.1829, 0.6823, 0.9203], ["O", 0.8815, 0.5912, 0.7347], ["Ti", 0.5243, 0.2139, 0.7367], ["O", 0.7832, 0.4583, 0.5486]]}, "structure_after_r2scan": {"lattice_angstrom": [[11.361, 0.0, 0.0], [0.0, 11.361, 0.0], [0.0, 0.0, 30.307]], "sites_fractional": [["Ge", 0.965, 0.9864, 0.4727], ["Ge", 0.2637, 0.2639, 0.4606], ["Ge", 0.9797, 0.4731, 0.4626], ["Ge", 0.2605, 0.7739, 0.4737], ["Ge", 0.4683, 0.9811, 0.4637], ["Ge", 0.757, 0.2692, 0.4692], ["Ge", 0.4707, 0.4746, 0.4665], ["Ge", 0.7633, 0.7669, 0.4689], ["Ge", 0.1209, 0.372, 0.4175], ["Ge", 0.3685, 0.1216, 0.4168], ["Ge", 0.1156, 0.8776, 0.4269], ["Ge", 0.3646, 0.6264, 0.4256], ["Ge", 0.6187, 0.3766, 0.4213], ["Ge", 0.8637, 0.1248, 0.4239], ["Ge", 0.6203, 0.8721, 0.4231], ["Ge", 0.8725, 0.6261, 0.4226], ["Ge", 0.9952, 0.2435, 0.3746], ["Ge", 0.2412, 0.9951, 0.3744], ["Ge", 0.0, 0.749, 0.376], ["Ge", 0.2476, 0.5017, 0.3746], ["Ge", 0.5005, 0.2468, 0.3738], ["Ge", 0.7449, 0.997, 0.3754], ["Ge", 0.4961, 0.7455, 0.3763], ["Ge", 0.7477, 0.5011, 0.3751], ["Ge", 0.125, 0.125, 0.328], ["Ge", 0.375, 0.375, 0.328], ["Ge", 0.125, 0.625, 0.328], ["Ge", 0.375, 0.875, 0.328], ["Ge", 0.625, 0.125, 0.328], ["Ge", 0.875, 0.375, 0.328], ["Ge", 0.625, 0.625, 0.328], ["Ge", 0.875, 0.875, 0.328], ["Ge", 0.0, 0.0, 0.2811], ["Ge", 0.25, 0.25, 0.2811], ["Ge", 0.0, 0.5, 0.2811], ["Ge", 0.25, 0.75, 0.2811], ["Ge", 0.5, 0.0, 0.2811], ["Ge", 0.75, 0.25, 0.2811], ["Ge", 0.5, 0.5, 0.2811], ["Ge", 0.75, 0.75, 0.2811], ["Ge", 0.125, 0.375, 0.2343], ["Ge", 0.375, 0.125, 0.2343], ["Ge", 0.125, 0.875, 0.2343], ["Ge", 0.375, 0.625, 0.2343], ["Ge", 0.625, 0.375, 0.2343], ["Ge", 0.875, 0.125, 0.2343], ["Ge", 0.625, 0.875, 0.2343], ["Ge", 0.875, 0.625, 0.2343], ["Ge", 0.0, 0.25, 0.1874], ["Ge", 0.25, 0.0, 0.1874], ["Ge", 0.0, 0.75, 0.1874], ["Ge", 0.25, 0.5, 0.1874], ["Ge", 0.5, 0.25, 0.1874], ["Ge", 0.75, 0.0, 0.1874], ["Ge", 0.5, 0.75, 0.1874], ["Ge", 0.75, 0.5, 0.1874], ["Ge", 0.125, 0.125, 0.1406], ["Ge", 0.375, 0.375, 0.1406], ["Ge", 0.125, 0.625, 0.1406], ["Ge", 0.375, 0.875, 0.1406], ["Ge", 0.625, 0.125, 0.1406], ["Ge", 0.875, 0.375, 0.1406], ["Ge", 0.625, 0.625, 0.1406], ["Ge", 0.875, 0.875, 0.1406], ["Ge", 0.0076, 0.9939, 0.0941], ["Ge", 0.2503, 0.2509, 0.0955], ["Ge", 0.0003, 0.5018, 0.093], ["Ge", 0.2501, 0.75, 0.0925], ["Ge", 0.5046, 0.0015, 0.0929], ["Ge", 0.7495, 0.2511, 0.0919], ["Ge", 0.504, 0.495, 0.0943], ["Ge", 0.7555, 0.7474, 0.0921], ["Ge", 0.1322, 0.3802, 0.0492], ["Ge", 0.3733, 0.1275, 0.0486], ["Ge", 0.1304, 0.8743, 0.0417], ["Ge", 0.3833, 0.6245, 0.0501], ["Ge", 0.6177, 0.3713, 0.0422], ["Ge", 0.8929, 0.1307, 0.0506], ["Ge", 0.6375, 0.8817, 0.0462], ["Ge", 0.8827, 0.6251, 0.0423], ["Ge", 0.0433, 0.2282, 0.0043], ["Ge", 0.2578, 0.008, 0.9988], ["Ge", 0.9816, 0.7775, 0.9936], ["Ge", 0.2628, 0.5002, 0.0044], ["Ge", 0.45, 0.2764, 0.9968], ["Ge", 0.7863, 0.9972, 0.0047], ["Ge", 0.492, 0.768, 0.0069], ["Ge", 0.7368, 0.5111, 0.0006], ["O", 0.7393, 0.1394, 0.664], ["O", 0.7507, 0.0961, 0.9606], ["O", 0.9589, 0.0845, 0.7318], ["Al", 0.2615, 0.5066, 0.6005], ["Ti", 0.602, 0.9516, 0.768], ["O", 0.781, 0.8498, 0.5938], ["O", 0.0825, 0.8602, 0.5896], ["O", 0.5682, 0.757, 0.8692], ["O", 0.1973, 0.734, 0.5268], ["O", 0.0617, 0.2427, 0.7965], ["Al", 0.8074, 0.152, 0.7454], ["O", 0.1177, 0.597, 0.5954], ["Ti", 0.7054, 0.5075, 0.7647], ["O", 0.1459, 0.9464, 0.7439], ["Ti", 0.6958, 0.3079, 0.6808], ["O", 0.6293, 0.5512, 0.8855], ["Al", 0.4788, 0.937, 0.6242], ["O", 0.1142, 0.6294, 0.716], ["O", 0.7538, 0.784, 0.9076], ["O", 0.9854, 0.2848, 0.9549], ["O", 0.3834, 0.9626, 0.673], ["O", 0.8505, 0.8863, 0.4924], ["O", 0.8468, 0.1734, 0.8036], ["O", 0.5804, 0.0359, 0.5957], ["O", 0.667, 0.6283, 0.9745], ["Ti", 0.1206, 0.1073, 0.7644], ["O", 0.6974, 0.6993, 0.5137], ["O", 0.4213, 0.3161, 0.7679], ["Ti", 0.9335, 0.8724, 0.5646], ["O", 0.5223, 0.0683, 0.5075], ["O", 0.4065, 0.1156, 0.8677], ["O", 0.2982, 0.0072, 0.9397], ["O", 0.164, 0.7535, 0.8049], ["O", 0.3155, 0.236, 0.6465], ["O", 0.6594, 0.234, 0.7433], ["Ti", 0.0334, 0.8337, 0.7984], ["O", 0.5263, 0.2668, 0.6776], ["Al", 0.6281, 0.6858, 0.9214], ["O", 0.2339, 0.5321, 0.6582], ["O", 0.4163, 0.2175, 0.5717], ["O", 0.2577, 0.4083, 0.8254], ["O", 0.3268, 0.5214, 0.742], ["O", 0.3539, 0.3894, 0.9781], ["O", 0.4567, 0.6552, 0.6788], ["O", 0.7681, 0.4177, 0.9545], ["O", 0.0292, 0.2194, 0.6437], ["Ti", 0.0042, 0.5335, 0.7371], ["O", 0.5623, 0.8124, 0.7425], ["Al", 0.1903, 0.2647, 0.8311], ["O", 0.6139, 0.2854, 0.5998], ["O", 0.0129, 0.4543, 0.6809], ["O", 0.8843, 0.895, 0.9804], ["Ti", 0.9991, 0.9547, 0.7033], ["Al", 0.9034, 0.0567, 0.839], ["O", 0.7347, 0.0144, 0.7479], ["Al", 0.2595, 0.2378, 0.5601], ["O", 0.6883, 0.6524, 0.794], ["O", 0.646, 0.1974, 0.89], ["O", 0.9585, 0.8187, 0.7403], ["Ti", 0.3912, 0.4657, 0.7903], ["Al", 0.5677, 0.7825, 0.6867], ["O", 0.3099, 0.7726, 0.7359], ["Al", 0.0475, 0.2564, 0.9047], ["O", 0.8268, 0.3256, 0.8735], ["Al", 0.0708, 0.64, 0.5422], ["Al", 0.6586, 0.5672, 0.5374], ["O", 0.8584, 0.9064, 0.6766], ["O", 0.1309, 0.9892, 0.6653], ["O", 0.9391, 0.7872, 0.8426], ["Ti", 0.9164, 0.3197, 0.8203], ["O", 0.4038, 0.6381, 0.8122], ["Al", 0.1244, 0.4932, 0.8408], ["Ti", 0.7455, 0.9985, 0.6413], ["O", 0.3668, 0.9015, 0.8146], ["O", 0.0506, 0.3658, 0.8629], ["O", 0.9116, 0.2554, 0.5653], ["O", 0.5021, 0.7495, 0.9484], ["O", 0.3448, 0.904, 0.5907], ["Al", 0.5288, 0.1112, 0.9043], ["O", 0.0166, 0.7432, 0.9362], ["Ti", 0.7691, 0.464, 0.8979], ["Al", 0.0811, 0.5865, 0.654], ["O", 0.8826, 0.3579, 0.4789], ["O", 0.2321, 0.7694, 0.656], ["O", 0.6699, 0.4522, 0.7094], ["Ti", 0.1829, 0.1582, 0.6538], ["Ti", 0.5674, 0.6344, 0.8312], ["O", 0.387, 0.884, 0.9944], ["O", 0.8731, 0.5755, 0.892], ["Al", 0.6611, 0.8938, 0.878], ["O", 0.5284, 0.5131, 0.5174], ["O", 0.9558, 0.1481, 0.8821], ["Ti", 0.7651, 0.3278, 0.5756], ["O", 0.8093, 0.3612, 0.637], ["Al", 0.4542, 0.2968, 0.6242], ["O", 0.0387, 0.485, 0.7919], ["Al", 0.9378, 0.3237, 0.6678], ["Ti", 0.5609, 0.1536, 0.5551], ["Ti", 0.4756, 0.6082, 0.6186], ["O", 0.5599, 0.4773, 0.798], ["O", 0.1859, 0.5867, 0.9677], ["O", 0.533, 0.7852, 0.6206], ["O", 0.2804, 0.7839, 0.9152], ["O", 0.2138, 0.1937, 0.5076], ["Ti", 0.2349, 0.7979, 0.5908], ["O", 0.373, 0.3609, 0.4819], ["O", 0.7072, 0.7158, 0.6703], ["Al", 0.8986, 0.729, 0.8939], ["O", 0.9455, 0.7276, 0.5429], ["Al", 0.3088, 0.144, 0.9141], ["O", 0.2309, 0.3811, 0.5734], ["O", 0.4415, 0.1965, 0.9436], ["O", 0.2515, 0.1368, 0.8044], ["O", 0.1567, 0.1364, 0.9817], ["Al", 0.685, 0.7435, 0.6116], ["O", 0.8955, 0.0326, 0.6053], ["O", 0.3714, 0.8767, 0.4889], ["O", 0.6303, 0.6067, 0.593], ["O", 0.3429, 0.6457, 0.5886], ["O", 0.626, 0.941, 0.8245], ["O", 0.6998, 0.23, 0.524], ["O", 0.7886, 0.0102, 0.876], ["O", 0.4772, 0.0753, 0.7679], ["Al", 0.3966, 0.8696, 0.9327], ["O", 0.9954, 0.0174, 0.5296], ["O", 0.6118, 0.9316, 0.6675], ["O", 0.1378, 0.6026, 0.8761], ["O", 0.8136, 0.4173, 0.7926], ["O", 0.1671, 0.1347, 0.5896], ["O", 0.0229, 0.9952, 0.8123], ["Al", 0.3784, 0.0496, 0.8149], ["O", 0.4319, 0.4537, 0.6192], ["O", 0.0605, 0.5243, 0.5068], ["Al", 0.3166, 0.7688, 0.7967], ["Ti", 0.7887, 0.1566, 0.9075], ["O", 0.5419, 0.9591, 0.9132], ["Ti", 0.2971, 0.6334, 0.7011], ["O", 0.9535, 0.682, 0.6561], ["O", 0.195, 0.2199, 0.8893], ["Ti", 0.8583, 0.7363, 0.6959], ["Ti", 0.9982, 0.1341, 0.5816], ["O", 0.1796, 0.1742, 0.717], ["O", 0.8526, 0.2821, 0.7137], ["Ti", 0.2557, 0.894, 0.6943], ["Al", 0.172, 0.6818, 0.9217], ["O", 0.8566, 0.6013, 0.7352], ["Ti", 0.5046, 0.2162, 0.7364], ["O", 0.7661, 0.4612, 0.5475]]}, "definitions": "The barrier for holes is the channel's valence edge less the insulator's, and that for electrons is the insulator's conduction edge less the channel's. By our own rule, the glass's valence edge passes over one filled level for every 20 anions, which in oxides usually puts it 0.2 to 0.7 eV under the highest, and with nitrogen can put it further. Its conduction edge passes over up to as many empty levels that are spread over fewer than ten atoms.", "run_times": ["r²SCAN and HSE06 on the channel's crystal in our DFT code (8 atoms): 44 s on 16 vCPUs (Intel Xeon).", "melt, quench and vibrations of the glass with PET-MAD, 6 runs (110 atoms): 818 to 1,363 s each on 4 vCPUs (Intel Xeon).", "r²SCAN relaxation of the glass in our DFT code, 6 runs (110 atoms): 114 to 442 s each on 16 vCPUs (AMD EPYC, Intel Xeon).", "levels of the glass in our DFT code, once with HSE06 and twice with dielectric-dependent PBE0, 6 runs (110 atoms): 258 to 387 s each on 16 vCPUs (AMD EPYC, Intel Xeon).", "melt and quench of the insulator on the channel with PET-MAD, 10 runs (236 atoms): 749 to 1,516 s each on 16 vCPUs (AMD EPYC, Intel Xeon).", "r²SCAN relaxation of the stack in our DFT code, 10 runs (236 atoms): 211 to 772 s each on 16 vCPUs (AMD EPYC, Intel Xeon)."]}